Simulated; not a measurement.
{"formula": "RhPSe", "space_group": "P2_13", "property": "point defect", "of": {"defect": "O on Se's site"}, "method": {"name": "HSE06 supercell at one k-point, with the atoms held where r²SCAN left them after a search in PBEsol, and corrected for its size", "program": "VASP 6.6.1, with our DFT code for the band gap and the permittivities, and pydefect 0.10.1 for the correction", "known_error": "This sort of defect wasn't checked systematically, but donors' levels deeper than 0.1 eV were 0.3 eV from measured ones on average, and anion vacancies' 0.5 eV."}, "notes": ["VASP then ran HSE06 on one of the defect's structures and on the perfect cell, with the atoms held. Those are the states that were stable in r²SCAN or might become so, and the hybrid hasn't tested any other charge. The valence-band top is the perfect cell's highest level, moved by r²SCAN's step from its k-point to the true top, and the gap of 1.8 eV is HSE06's by our DFT code.", "An electron that might trap itself beside it wasn't sought. Only the nearest neighbours are listed, so longer bonds may be left out.", "The remaining notes are on the crystal's structure and ground state.", "A real form can lie above another if it is made at high pressure or temperature. DFT can also misrank two forms, as r²SCAN puts rutile above anatase, and hcp Co above bcc.", "The gap in r²SCAN is typically 20 to 30% too narrow, by our tests."], "structure": {"cell": {"a": 5.826}, "sites": [["Rh", "4a", 0.0138, 0.0138, 0.0138], ["P", "4a", 0.6135, 0.6135, 0.6135], ["Se", "4a", 0.3847, 0.3847, 0.3847]], "relaxed_in": "r²SCAN", "starting_structure": "a calculated one from the Materials Project"}, "values": {"host_band_gap_eV": 1.85, "stable_charges": [0], "transition_levels": []}, "ground_state": {"method": "r²SCAN", "program": "our DFT code", "energy_above_hull_meV_per_atom": 20, "magnetic_order": "none"}, "notes_on_the_results": {"notes": ["Charges from +2 to −2 were calculated, in a supercell of 48 atoms whose images lie 10.1 Å apart. There, at one mean-value k-point, away from Γ, VASP relaxed 15 defect structures with PBEsol, and then, with r²SCAN, the best at each charge that the defect held. A relaxation stops, often at its first step in the second functional, once it is predicted to gain under 4 meV more in the first or 8 meV in the second, and that gain is counted. One that runs out of steps may have up to 50 meV left. The size correction (after Kumagai and Oba) uses a static permittivity of 20.", "The defect is neutral at every Fermi level, with no level found in the gap. No positive state was found to be stable in the gap. No negative state was found to be stable in the gap.", "Counting from the valence-band top, the study from r²SCAN's energies, in the same gap, has no level in the gap.", "At a charge of 0, it has 1 P at 1.64 Å and 3 Rh at 2.57 to 2.63 Å, where Se had 1 P at 2.31 Å and 3 Rh at 2.51 Å, and lies 0.4 Å off the site.", "The remaining notes are on the crystal's structure and ground state.", "The crystal lies 20 meV per atom above another structure of this formula, one from Alexandria in space group Pca2_1."]}, "run_times": {"this_property": ["Our DFT code, r²SCAN single point (12 atoms, 54 k-points): 7 s on 4 vCPUs (AMD EPYC).", "Our DFT code, HSE06 single point with band energies (12 atoms, 5×5×5 k-mesh, bands at 3 k-points): 1.7 min on 16 vCPUs (AMD EPYC).", "Our DFT code, r²SCAN single point with band energies (12 atoms, 5×5×5 k-mesh, bands at 4 k-points): 11 s on 4 vCPUs (AMD EPYC).", "Our DFT code, r²SCAN DFPT Γ-point phonons, permittivity and Born charges with their ground state (12 atoms, 5×5×5 k-mesh, further k-points of its own for the field's response): 39 s on 16 vCPUs (AMD EPYC).", "pydefect, finite-size charge corrections, 12 runs: 2 to 3 s each on 4 vCPUs, summing to 26 s.", "Its runs, timed or not, include those on the perfect crystal, and the semilocal search for the defect's structures."]}}